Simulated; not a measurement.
{"formula": "GdFe2", "space_group": "Fd-3m", "property": "relaxed structure and ground state", "method": {"name": "r²SCAN", "program": "VASP 6.6.1", "in_general": "The crystal is relaxed with density functional theory in VASP, a plane-wave PAW code, using r²SCAN, a meta-GGA functional, with spin. DFT starts from a learned potential's guess (PET-MAD or PET-OMat) where that lies near the starting structure, and from the starting structure too where the guess goes far. A few collinear magnetic orders are tried wherever a moment survives, and the relaxation keeps the starting symmetry unless such an order lowers it. All this is at 0 K, for perfectly ordered crystals, without zero-point energy, spin–orbit coupling, a Hubbard U or long-range dispersion forces. VASP gives the energies, forces and stresses, and our own optimiser moves the atoms and the cell, with the stress corrected for the finite cutoff.", "caveats": ["In our tests r²SCAN made most magnetic metals' net moments too large, a few by over half. A weak moment can be several times too large, and even a large one may not be real.", "r²SCAN puts the magnetic metals Cr, Fe and Co too low in energy beside many of their compounds, so one that has been made can seem unstable, most of all where that element is among its competing phases. In our tests, the formation energies of CoSb, Co₂P, Zr₂Co, HfCo₂, FeGe, FeSi and Cr₃Si lay about 0.1 to 0.2 eV per atom above measured ones, but those of Pt's alloys with Cr or Fe (CrPt₃, FePt, FePt₃ and Fe₃Pt) lay about as far below."]}, "notes": ["r²SCAN puts the magnetic metals Cr, Fe and Co too low in energy beside many of their compounds, so one that has been made can seem unstable, most of all where that element is among its competing phases. In our tests, the formation energies of CoSb, Co₂P, Zr₂Co, HfCo₂, FeGe, FeSi and Cr₃Si lay about 0.1 to 0.2 eV per atom above measured ones, but those of Pt's alloys with Cr or Fe (CrPt₃, FePt, FePt₃ and Fe₃Pt) lay about as far below.", "In our tests r²SCAN made most magnetic metals' net moments too large, a few by over half. A weak moment can be several times too large, and even a large one may not be real."], "values": {"volume_Å3_per_atom": 16.76, "density_g_per_cm3": 8.88, "formation_energy_eV_per_atom": 0.006, "cohesive_energy_eV_per_atom": 4.44, "band_gap_eV": 0.0, "magnetic_order": "ferrimagnetic", "net_spin_moment_μB_per_formula_unit": 3.44, "largest_atomic_spin_moment_μB": 7.63}, "structure": {"origin_choice": 2, "cell": {"a": 7.381}, "sites": [["Gd", "8a", 0.125, 0.125, 0.125], ["Fe", "16d", 0.5, 0.5, 0.5]], "relaxed_in": "r²SCAN", "starting_structure": "a calculated one from the Materials Project", "before_relaxation": {"space_group": "Fd-3m", "origin_choice": 2, "cell": {"a": 7.38}, "sites": [["Gd", "8a", 0.125, 0.125, 0.125], ["Fe", "16d", 0.5, 0.5, 0.5]]}}, "notes_on_the_results": {"notes": ["Relaxed GdFe₂: space group Fd-3m, 6 atoms in the primitive cell, 16.76 Å³ per atom, 8.88 g/cm³", "Neighbours: Gd has 12 Fe at 3.06 Å and 4 Gd at 3.20 Å. Fe has 6 Fe at 2.61 Å and 6 Gd at 3.06 Å [icosahedron].", "Formation energy: 0.006 eV per atom, from ferromagnetic hcp Gd (space group P6_3/mmc) and ferromagnetic bcc Fe (space group Im-3m).", "Cohesive energy: 4.44 eV per atom, from free atoms. The elements' own are Gd 4.02, Fe 4.66. These all leave out spin–orbit coupling, which usually lowers a free atom's energy more than a bound one's, and so would probably lower the crystal's cohesive energy.", "Magnetism: ferrimagnetic, with a net moment of 3.44 μB per formula unit (μ₀M = 0.798 T). Spins are parallel out to 2.61 Å, and opposed in all of the Fe–Gd pairs at 3.06 Å and in none of the Gd–Gd pairs at 3.20 Å. The moments within atomic spheres, whose radii are about 0.4 of each atom's shortest bond and so grow with it, are Gd 7.63, Fe −2.63 μB.", "This is the lowest state found from 12 collinear starts. On the structure relaxed from parallel spins, rougher runs with fewer k-points give the states these energies in meV per Gd or Fe atom, by the share of pairs that are opposed: this order (none of Fe–Fe at 2.60 Å, none of Gd–Gd at 3.18 Å and all of Fe–Gd at 3.04 Å), −197; none of Fe–Fe at 2.60 Å, all of Gd–Gd at 3.18 Å and half of Fe–Gd at 3.04 Å, −93; 1/4 of Fe–Fe at 2.60 Å, 1/4 of Gd–Gd at 3.18 Å and 3/8 of Fe–Gd at 3.04 Å, −14.2; parallel, 0. With each relaxed and with the full k-points, this state lies 203 meV per Gd or Fe atom below parallel spins. The list leaves out further states, from −13.2 up.", "Band gap (r²SCAN): none, so it is a metal. The density of states at the Fermi level, averaged over about 0.1 eV, is 0.86 per eV per atom. Its spin polarisation is 60%, in favour of the majority spin."]}, "run_times": {"this_calculation": ["VASP, r²SCAN single point, 16 runs (spin-polarised): from 3.1 min (6 atoms, 4×4×4 k-mesh, light settings) to 76 min (12 atoms, 108 k-points, light settings) on 4 vCPUs (AMD EPYC), summing to 4.8 h.", "VASP, r²SCAN single point (12 atoms, 108 k-points, spin-polarised, light settings): 60 min on 16 vCPUs (Intel Xeon).", "The learned potential PET-OMat, finite-difference Hessian to precondition DFT's relaxation, 4 runs (6 atoms): 9 to 11 s each on 4 vCPUs (AMD EPYC), summing to 39 s.", "VASP, r²SCAN relaxation, 4 runs (6 atoms, 6×6×6 k-mesh, spin-polarised): from 8.5 min to 17 min (both of those: 3 steps) on 16 vCPUs, summing to 43 min.", "VASP, r²SCAN single point with band energies (6 atoms, 8×8×8 k-mesh, bands at 51 k-points, spin-polarised): 8.2 min on 16 vCPUs (AMD EPYC).", "Together these used 49 vCPU-hours."]}}